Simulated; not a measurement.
{"formula": "HfCoB4", "space_group": "Cmmm", "property": "relaxed structure and formation energy", "method": {"name": "r²SCAN", "program": "dft", "known_error": "On magnetic metals in our tests, it missed measured formation enthalpies by 0.08 eV per atom and volumes by 2% on average. Its competing phases and elements may have used any of our builds. Put on one zero, their energies agreed within 0.13 meV per atom in nine of ten, but about one magnetic run in fifty ended in another state."}, "notes": ["A learned potential took the relaxation's first steps, and DFT finished it. No distortion of lower symmetry was looked for, except any that an order of spins or orbitals brings, so the crystal may be unstable against one.", "The values with spin–orbit coupling rest on a further run, with no atom moved and the spins started along c. All the others leave it out.", "The hull is built from a list of measured and predicted phases of these elements, in the same method. Most of those were relaxed by a learned potential and then loosely by DFT, which in a few left the potential's cell as it was.", "In our tests the cohesive energies of 22 transition metals missed by 0.4 eV per atom on average, and a compound carries its elements' errors in proportion.", "The states at the Fermi level are averaged over about 0.1 eV.", "A label such as B1 counts that element's sites, in the structure's order.", "The formation energy is relative to hcp Hf, ferromagnetic fcc Co (lower in r²SCAN than its usual form) and α-rhombohedral B.", "r²SCAN puts the magnetic metals Cr, Fe and Co too low in energy beside many of their compounds, so one that has been made can seem unstable, most of all where that element is among its competing phases. In our tests, the formation energies of CoSb, Co₂P, Zr₂Co, HfCo₂, FeGe, FeSi and Cr₃Si lay about 0.1 to 0.2 eV per atom above measured ones, but those of Pt's alloys with Cr or Fe (CrPt₃, FePt, FePt₃ and Fe₃Pt) lay about as far below."], "caution": "Some of these results are doubtful; see the notes after them.", "values": {"formation_energy_eV_per_atom": -0.607, "energy_above_hull_meV_per_atom": 24, "cohesive_energy_eV_per_atom": 6.58, "band_gap_eV": 0.0, "states_at_fermi_level_per_eV_per_atom": 0.33, "unenhanced_sommerfeld_coefficient_mJ_per_K2_per_mol_of_atoms": 0.77, "density_g_per_cm3": 9.06, "volume_Å3_per_atom": 8.57, "magnetic_order": "antiferromagnetic", "kind_of_order_is_decided_in_this_method": false, "net_moment_μB_per_formula_unit": 0.0, "formation_energy_with_spin_orbit_eV_per_atom": -0.605, "band_gap_with_spin_orbit_eV": 0.0, "states_at_fermi_level_with_spin_orbit_per_eV_per_atom": 0.33, "dimensions_of_bonding": 3, "is_polar": false, "nearest_neighbours_Å": {"B–B": 1.69, "Co–B": 2.14, "Hf–B": 2.47}, "neighbours": {"Hf": "14 B at 2.47 to 2.61 Å, 4 Co (2 at 2.89 and 2 at 3.01 Å) and 5 Hf (2 at 3.21, 1 at 3.59 and 2 at 3.67 Å)", "Co": "10 B (2 at 2.14, 4 at 2.17 and 4 at 2.22 Å), 1 Co at 2.55 Å and 4 Hf (2 at 2.89 and 2 at 3.01 Å)", "B1": "3 B (1 at 1.72 and 2 at 1.80 Å), 2 Co at 2.14 Å and 4 Hf at 2.56 Å", "B2": "3 B (1 at 1.69 and 2 at 1.70 Å), 4 Co at 2.22 Å and 2 Hf at 2.47 Å", "B3": "3 B (2 at 1.70 and 1 at 1.80 Å), 2 Co at 2.17 Å and 4 Hf (2 at 2.55 and 2 at 2.61 Å)"}, "lowest_mixture_of_other_formulas": [{"formula": "HfB2", "space_group": "P6/mmm", "share_of_atoms": 0.5, "formation_energy_eV_per_atom": -1.07, "structure_is_from": "the Materials Project"}, {"formula": "CoB", "space_group": "Pnma", "share_of_atoms": 0.333, "formation_energy_eV_per_atom": -0.287, "structure_is_from": "the Materials Project"}, {"formula": "B", "share_of_atoms": 0.167}], "energy_above_that_mixture_meV_per_atom": 24}, "structure": {"cell": {"a": 7.095, "b": 9.037, "c": 3.209}, "sites": [["Hf", "4i", 0, 0.1985, 0], ["Co", "4g", 0.3201, 0, 0], ["B", "4h", 0.1213, 0, 0.5], ["B", "4j", 0, 0.4068, 0.5], ["B", "8q", 0.225, 0.3419, 0.5]], "relaxed_in": "r²SCAN", "before_relaxation": {"source": "a calculated one, made by putting other elements into a structure from the Materials Project or the Crystallography Open Database and relaxing it with the learned potential PET-OMat", "space_group": "Cmmm", "cell": {"a": 7.107, "b": 9.067, "c": 3.218}, "sites": [["Hf", "4i", 0, 0.1984, 0], ["Co", "4g", 0.3194, 0, 0], ["B", "4h", 0.1215, 0, 0.5], ["B", "4j", 0, 0.4067, 0.5], ["B", "8q", 0.2249, 0.3418, 0.5]]}}, "notes_on_the_results": {"notes": ["Another structure of this formula, one from OQMD in space group Pbam, lies 4 meV per atom below the crystal, which counts as a tie, and has nearly the same volume.", "The magnetic order is undecided, since the lowest states are too close to rank with confidence. DFT often gives a metal weak moments that the real one lacks, so this one's may not be real."]}, "run_times": {"relaxation_and_ground_state": ["The learned potential PET-OMat, first guess at the structure, which DFT may not use (12 atoms): 10 s on 4 vCPUs (AMD EPYC).", "r²SCAN single point, 2 runs (12 atoms): 20 s (105 k-points, spin-polarised) and 20 s (882 k-points) on 4 vCPUs (Intel Xeon).", "r²SCAN relaxation (12 atoms, 384 k-points, 6 steps): 15 s on 4 vCPUs (Intel Xeon 6975P-C).", "r²SCAN single point, 4 runs (12 atoms, 432 k-points, light settings): from 12 s to 90 s (spin-polarised) on 4 vCPUs (Intel Xeon), summing to 2.6 min.", "r²SCAN single point, 13 runs: from 6 s (12 atoms, 960 k-points) to 93 s (24 atoms, 216 k-points, spin-polarised, light settings) on 16 vCPUs, summing to 7.5 min.", "r²SCAN relaxation, 2 runs (spin-polarised, 5 steps): 22 s (12 atoms, 960 k-points) and 56 s (24 atoms, 480 k-points) on 16 vCPUs (AMD EPYC).", "r²SCAN single point with band energies (24 atoms, 480 k-points, bands at 199 k-points, spin-polarised): 42 s on 16 vCPUs (AMD EPYC).", "r²SCAN single point with density of states (24 atoms, 108 k-points, 864-point k-mesh for the density of states, spin-polarised): 44 s on 16 vCPUs (Intel Xeon).", "r²SCAN+SOC single point with density of states (24 atoms, 108 k-points, 864-point k-mesh for the density of states): 80 s on 16 vCPUs (AMD EPYC).", "Together these used 3.3 vCPU-hours."]}}